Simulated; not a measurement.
{"formula": "Zr2NiPdAu2In2", "space_group": "P-4m2", "property": "electric field gradients and quadrupole couplings", "method": {"name": "r²SCAN", "program": "dft", "known_error": "In our tests on 74 crystals, 83 quadrupole couplings of various elements lay typically 10% from the measured ones, and within 25% four times in five, though small ones can be far off."}, "notes": ["Spin–orbit coupling is left out, which can move the gradients at and beside Au and In. In our tests it moved some heavy elements' by next to nothing, and Bi's in Bi₂Se₃ by over half."], "caution": "Some of these results are doubtful; see the notes after them.", "structure": {"cell": {"a": 4.643, "c": 6.701}, "sites": [["Zr", "2g", 0, 0.5, 0.241], ["Ni", "1a", 0, 0, 0], ["Pd", "1c", 0.5, 0.5, 0.5], ["Au", "1b", 0.5, 0.5, 0], ["Au", "1d", 0, 0, 0.5], ["In", "2g", 0, 0.5, 0.7538]], "relaxed_in": "r²SCAN", "starting_structure": "a calculated one from the Open Quantum Materials Database"}, "values": {"sites": null}, "ground_state": {"method": "r²SCAN", "program": "dft", "energy_above_hull_meV_per_atom": 74, "magnetic_order": "none"}, "notes_on_the_results": {"notes": ["The gradients are for atoms at rest. Vzz is the tensor's principal value of largest size, in 10²¹ V/m², and η its asymmetry. C_Q is the size of eQVzz/h, for ¹⁹⁷Au, which has spin 3/2 and Q = +547 mb (Stone, IAEA, INDC(NDS)-0833, 2021). A site's number counts its element's sites in the structure's order. None is given as a value, since a gradient at Au didn't settle.", "At Au1, Vzz = +1.26 along c and η = 0, so ¹⁹⁷Au has C_Q = 16.7 MHz and its NQR line at 8.33 MHz.", "The gradient at Au2 didn't settle, since its Vzz of about −0.72 changes by 0.22 on a coarser mesh of k-points.", "By Löwdin's projections, Au1's d orbitals hold 9.54 electrons, and dxy + dx²−y² − (dxz + dyz)/2 − dz² is 0.00, with z along the axis of Vzz. These counts move charge from anions to cations, so they compare only between sites with like neighbours, and to about 0.03 electron. A positive imbalance makes Vzz more positive, but uneven p orbitals, which aren't counted, often outweigh it.", "Vzz at other sites: Zr −0.82, Ni +0.03, Pd +0.26, In +1.27. Vzz at Ni is unsure, since it changes much with the k-points.", "At another element's site that isn't called unsure, a coarser mesh of k-points may change the gradient by up to a quarter, or by 0.04 × 10²¹ V/m² where it is small."]}, "run_times": {"this_property": ["r²SCAN single point with electric field gradients (8 atoms, 2,700 k-points, 800 eV cutoff): 73 s on 16 vCPUs (AMD EPYC).", "r²SCAN single point with electric field gradients (8 atoms, 1,280 k-points, 800 eV cutoff): 2.5 min on 4 vCPUs (AMD EPYC).", "r²SCAN single point (8 atoms, 640 k-points): 50 s on 4 vCPUs (AMD EPYC).", "Together these used 33 vCPU-minutes."]}}